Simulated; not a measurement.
{"formula": "K2ReBr2Cl4", "space_group": "C2/m", "property": "magnetic ordering temperature, exchange couplings and magnons", "method": {"name": "r²SCAN+rVV10 fit to collinear orders' energies, with a classical Monte Carlo", "program": "The DFT code and UppASD 6.0.2", "known_error": "On insulators in our tests, it came within a quarter of the measured ordering temperature for 8 of 17, and was mostly too high."}, "notes": ["The couplings are from the energies of collinear orders, with the relaxed crystal held. 14 runs were made, in cells of up to 36 atoms. The k-meshes have 12 to 24 points.", "The magnons are from linear spin-wave theory without anisotropy.", "The Curie–Weiss temperature is much rougher than an ordering temperature, and can have the wrong sign where couplings compete.", "A coupling's neighbours are the number of such pairs that an atom of its first site has, on average.", "With the same couplings, quantum spins S would have mean-field and Curie–Weiss temperatures (S + 1)/S times as large as these classical ones.", "The values leave out spin–orbit coupling.", "The remaining notes are on the crystal's structure and ground state.", "Without a U, the gap in r²SCAN+rVV10 of a compound with moments on an open d shell can be several times too narrow.", "With spin–orbit coupling a gap in r²SCAN+rVV10 is usually too narrow, so it needn't be nearer the real one than the gap without.", "The magnetic orders were compared without spin–orbit coupling, which is strong on Re, and can change which is lowest.", "r²SCAN+rVV10 can choose the wrong magnetic order, or give one to a crystal that really has none."], "caution": "Some of these results are doubtful; see the notes after them.", "structure": {"cell": {"a": 12.241, "b": 6.957, "c": 7.043, "beta": 124.94}, "sites": [["K", "4i", 0.2492, 0, 0.7693], ["Re", "2a", 0, 0, 0], ["Br", "4i", 0.2485, 0, 0.2964], ["Cl", "8j", 0.0235, 0.2393, 0.788]], "relaxed_in": "r²SCAN+rVV10", "starting_structure": "a calculated one from the Alexandria database"}, "values": {"neel_temperature_K": 21, "mean_field_temperature_K": 36, "curie_weiss_temperature_K": -83, "model_keeps_the_order": true, "magnon_bandwidth_meV": 10, "fastest_magnon_speed_km_per_s": 7.8, "slowest_magnon_speed_km_per_s": 1.3, "mean_spins_with_what_they_induce_μB": {"Re": 3.0}, "chief_couplings": [{"pair": "Re–Re", "distance_Å": 6.96, "neighbours": 2, "spins": "parallel", "J_meV": -1.82}, {"pair": "Re–Re", "distance_Å": 7.05, "neighbours": 4, "spins": "opposed", "J_meV": -1.96}, {"pair": "Re–Re", "distance_Å": 7.05, "neighbours": 4, "spins": "opposed", "J_meV": -1.9}, {"pair": "Re–Re", "distance_Å": 7.05, "neighbours": 2, "spins": "parallel", "J_meV": -1.24}]}, "ground_state": {"method": "r²SCAN+rVV10", "program": "dft", "energy_above_hull_meV_per_atom": 3, "magnetic_order": "antiferromagnetic"}, "notes_on_the_results": {"notes": ["They are fitted to E = −Σ J e·e over pairs of unit vectors, so a positive J favours parallel spins. There are 4 couplings, out to 7.1 Å, which take in those of longer bonds. The fit misses the energies by 0.05 meV per spin, where those energies span 15 meV per spin.", "All of one atom's couplings add up to: Re +9.32 meV. In such a sum each counts as positive where it favours this order. In the model, parallel spins lie 15 meV per spin above this order, with the structure held.", "In the model this order is stable against every small turn, so no spiral, canting or other order lies lower.", "Couplings that oppose this order cancel 40% of those that favour it. The Monte Carlo's figure is sensitive to errors in that share."]}, "run_times": {"this_property": ["r²SCAN+rVV10 single point, 14 runs (spin-polarised): from 6 s (18 atoms, 24 k-points) to 21 s (36 atoms, 12 k-points) on 16 vCPUs (Intel Xeon), summing to 2.5 min.", "UppASD, classical Heisenberg Monte Carlo temperature scan with the model's ground state and spin waves (2 spins and 12 couplings per cell, supercells of some thousands of spins): 16 s on 16 vCPUs (Intel Xeon).", "Together these used 43 vCPU-minutes."]}}